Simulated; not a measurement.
{"formula": "Ni2S", "space_group": "C2/c", "property": "band gap", "method": {"name": "HSE06, without phonons or spin–orbit coupling", "program": "dft", "known_error": "In our tests HSE06 closed several narrow gaps, of up to 0.3 eV, and an optical one of 0.75 eV. A zero can also be false where the real crystal has a lower symmetry."}, "notes": ["The calculation keeps the crystal's symmetry, so it could miss a gap that needs orbitals or charges to order, or atoms to pair."], "caution": "The crystal's structure or ground state is in some doubt; see the notes after the results.", "values": {"band_gap_eV": 0.0}, "structure": {"cell": {"a": 4.003, "b": 6.855, "c": 5.665, "beta": 95.06}, "sites": [["Ni", "8f", 0.2494, 0.0843, 0.1023], ["S", "4e", 0, 0.8409, 0.25]], "relaxed_in": "r²SCAN", "starting_structure": "a calculated one from the Alexandria database"}, "ground_state": {"method": "r²SCAN", "program": "dft", "energy_above_hull_meV_per_atom": 98, "band_gap_eV": 0.0, "magnetic_order": "none"}, "notes_on_the_results": {"notes": ["The remaining notes are on the crystal's structure and ground state.", "Another structure of this formula, one from Alexandria in space group Cmc2_1, lies 28 meV per atom below the crystal."]}, "run_times": {"this_property": ["HSE06 single point with band energies (6 atoms, 196 k-points, bands at 13 k-points): 21 s on 16 vCPUs (Intel Xeon).", "HSE06 single point (6 atoms, 196 k-points): 13 s on 16 vCPUs (Intel Xeon).", "Together these used 9.1 vCPU-minutes."]}}